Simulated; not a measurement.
{"formula": "MgFeScO4", "space_group": "Imma", "property": "magnetocrystalline anisotropy and orbital moments", "method": {"name": "r²SCAN with spin–orbit coupling, in the projected form, by second variation", "program": "dft", "known_error": "On insulators with first-row d³ or high-spin d⁵ ions in our tests, it missed the measured anisotropy by up to 0.35 meV per magnetic atom. On eight of those in the DFT code, second variation missed by up to 0.13 meV, which was half of that crystal's measured value, and gave the wrong sign for one with a tiny anisotropy. r²SCAN has no unique form for spins that can tilt. On 60 random magnets with small cells, in the DFT code but with older PAW data and coarser k-meshes, the spin–orbit part in its multicollinear form, which we trust less, differed from the projected form's by a median of 21%, and had the other sign for 6. In the projected form, second variation came within 10% of self-consistent runs for 56 of the 58 of those that had both."}, "notes": ["The anisotropy is for 0 K, and includes the dipolar energy. We haven't tested the orbital moments against measurements.", "An element's sites are numbered as they come in the structure.", "The remaining notes are on the crystal's structure and ground state.", "In our tests on oxides, the gap in r²SCAN with a U missed measured ones by 0.5 eV on average, and was about as often too wide as too narrow.", "r²SCAN+U can choose the wrong magnetic order, or give one to a crystal that really has none."], "caution": "Some of these results are doubtful; see the notes after them.", "values": {"anisotropy_constant_MJ_per_m3": 0.16, "anisotropy_energy_meV_per_magnetic_atom": 0.079, "easy_axis": "a", "hard_axis": "b", "direction_is_clear_of_the_known_error": false, "orbital_moments_μB": {"spins along a": {"Fe": 0.016, "O1": 0.002}, "spins along c": {"Fe": 0.015, "O1": 0.002}}}, "structure": {"cell": {"a": 5.992, "b": 6.113, "c": 8.516}, "sites": [["Mg", "4c", 0.25, 0.25, 0.25], ["Fe", "4e", 0, 0.25, 0.6292], ["Sc", "4a", 0, 0, 0], ["O", "8h", 0, 0.0095, 0.2456], ["O", "8i", 0.2401, 0.25, 0.0045]], "relaxed_in": "r²SCAN+U (U = 2.5 eV on Fe)", "starting_structure": "a calculated one from the Alexandria database"}, "ground_state": {"method": "r²SCAN+U", "program": "dft", "energy_above_hull_meV_per_atom": 48, "magnetic_order": "antiferromagnetic"}, "notes_on_the_results": {"notes": ["In the calculated order, spins are parallel out to 3.63 Å, and opposed in all of the Fe–Fe pairs at 3.77 Å. The real crystal's pattern can be another.", "Spin–orbit coupling is added to the collinear state by second variation. In r²SCAN the spin moments within atomic spheres are Fe ±3.76, O1 ±0.17, O2 ±0.14 μB. This calculation leaves out the U, so its moments and gap differ from the ground state's. Without spin–orbit coupling, and on a rough k-mesh, the gap is about 2.5 eV.", "The easiest direction comes out as a. Spins along c cost 0.079 meV per magnetic atom more, and along b, the hardest, 0.105. The barrier between the first two is K = 0.162 MJ/m³. In our tests on insulators semilocal functionals have missed by as much as this K, so which direction is easiest is in some doubt.", "In meV per magnetic atom, the energy along c less that along a is made of +0.012 from spin–orbit coupling in second variation and +0.067 from the dipolar fields between the atoms (without a sample's shape). Half the change in each element's spin–orbit energy is Mg +0.000, Fe +0.009, Sc −0.002, O +0.005. That splits what two elements cause together equally between them, and would add up to the first part if second order were exact.", "Orbital moments are means over a site's atoms, projected on orthogonalised (Löwdin) atomic orbitals, in second variation, and positive where parallel to the atom's spin.", "The dipolar part is summed over the spin density of the run without spin–orbit coupling. It leaves out each atom's field on itself, taking an atom to be all the points that lie nearest to it. With touching spheres as the atoms, it would be +0.068 meV per magnetic atom, in place of +0.067.", "In its projected form, r²SCAN sees the spin density only along the direction that is being tested, so a tilt of the spins away from that direction has no exchange field.", "The finest k-mesh has 256 points, with a smearing of 0.05 eV. The directions are compared by their free energies at that smearing. The PAW data and the cutoff, of 594 eV, are the defaults of the DFT code."]}, "run_times": {"this_property": ["r²SCAN single point (28 atoms, 32 k-points, spin-polarised): 43 s on 4 vCPUs (Intel Xeon).", "NumPy and SciPy, dipolar sum over the spin density: 34 s on 4 vCPUs (Intel Xeon).", "r²SCAN single point with force-theorem magnetic anisotropy, continued from the converged state, 2 runs (28 atoms, 32 k-points, spin-polarised): 2.1 min and 5.2 min (256-point k-mesh for the non-self-consistent bands) on 4 vCPUs (Intel Xeon).", "Together these used 34 vCPU-minutes."]}}